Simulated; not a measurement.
{"formula": "Ba2RhIrGe2", "space_group": "P-4m2", "property": "plasma frequency and Fermi velocity", "method": {"name": "r²SCAN+rVV10", "program": "The DFT code and BoltzTraP2 26.3.1", "known_error": "In our tests on 28 metals, its plasma frequencies missed the measured ones by 13% in the median and were mostly too high, most of all in the magnets Fe and FeSn, at 1.7 and 2.6 times the measured."}, "notes": ["BoltzTraP2 interpolated the bands from 126 irreducible k-points. The sums over the Fermi surface are at 300 K, without spin–orbit coupling. The plasma frequency is Drude's, unscreened. All electrons are taken to have one mean free path λ, which isn't calculated. Correlations that make electrons heavier are left out.", "These are the figures of the magnetic order that is given, and can change much with that order."], "caution": "The crystal's structure or ground state is in some doubt; see the notes after the results.", "values": {"plasma_frequency_eV": 2.44, "rms_fermi_velocity_1e5_m_per_s": 3.86, "resistivity_times_mean_free_path_1e-16_ohm_m2": 33.5, "lowest_plasma_frequency_eV": 1.68, "highest_plasma_frequency_eV": 2.74, "resistivity_times_mean_free_path_along_best_axis_1e-16_ohm_m2": 27.2, "resistivity_times_mean_free_path_along_worst_axis_1e-16_ohm_m2": 63.3, "spin_polarisation_of_current_percent": -13}, "structure": {"cell": {"a": 4.189, "c": 9.647}, "sites": [["Ba", "2g", 0, 0.5, 0.2934], ["Rh", "1a", 0, 0, 0], ["Ir", "1b", 0.5, 0.5, 0], ["Ge", "2g", 0, 0.5, 0.8669]], "relaxed_in": "r²SCAN+rVV10", "starting_structure": "a calculated one from the Open Quantum Materials Database"}, "ground_state": {"method": "r²SCAN+rVV10", "program": "dft", "energy_above_hull_meV_per_atom": 0, "magnetic_order": "ferromagnetic", "kind_of_order_is_decided_in_this_method": false}, "notes_on_the_results": {"notes": ["The plasma frequency is 2.74 eV in the ab plane and 1.68 along c, with a root mean square of 2.44.", "The resistivity times λ is 27.2 × 10⁻¹⁶ Ω m² in the ab plane and 63.3 along c, with a harmonic mean of 33.5.", "The mean plasma frequency is 1.61 eV for the majority spin and 1.83 eV for the minority spin, which add in squares. In these sums the two spins have 0.11 and 0.32 states per eV and atom, with root-mean-square velocities of 5.01 and 3.36 × 10⁵ m/s. With one relaxation time, the current's spin polarisation is 13%, in favour of the minority spin.", "The remaining notes are on the crystal's structure and ground state.", "The magnetic order is undecided, since a rougher run with opposed spins, which are slight within the atomic spheres, ended near or below parallel spins and wasn't followed up. DFT often gives a metal weak moments that the real one lacks, so this one's may not be real.", "The moments vanish in a run with spin–orbit coupling, so the magnetic order that is given may exist only without it."]}, "run_times": {"this_property": ["r²SCAN+rVV10 single point with band energies, 3 runs (6 atoms, 576 k-points, spin-polarised): from 17 s (bands at 56 k-points) to 48 s (bands at 320 k-points) on 16 vCPUs (AMD EPYC), summing to 99 s.", "BoltzTraP2, band interpolation and Boltzmann transport, 2 runs (6 atoms, 9 bands): 4 s (56 irreducible k-points) and 4 s (126 irreducible k-points) on 4 vCPUs (AMD EPYC).", "Together these used 27 vCPU-minutes."]}}